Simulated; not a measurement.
{"subject": "A step of wet etching: the Zn–O bond of Zn(OH)(H₂O)₂–OZn(OH)(H₂O)₂, attacked in water by HF₂⁻, with 3 further water molecules", "context": "The cluster is a free molecule that stands for one site of an oxide of In, Ga, Zn or Sn, such as IGZO or ITO, with no lattice to hold it. A metal starts with at most four neighbours here, fewer than it has in many solids, and so may react far more easily than its film. Its levels include its uptake of water, which is taken to be fast, so they aren't like for like with a nonmetal's. It can take up only the case's own few waters, which it shares with any second metal, so it may still have too few. The etchant is met in buffered and dilute HF. Clusters and etchants are crossed systematically, so this needn't be a workable etch, and one step's rate isn't a film's etch rate.", "cluster_smiles": "[OH][Zn](<-[OH2])(<-[OH2])[O:2][Zn:1]([OH])(<-[OH2])<-[OH2]", "etchant_smiles": "[F-:3].F", "numbered_atoms": "1 is the centre, 2 leaves it, and 3 or an atom like it attacks. Protons on N, O, S and halogens are free to move, so the names are of the starting forms.", "total_charge": -1, "method": {"search": "A learned potential (OrbMol-v2), with a correction for the solvent that we fitted to DFT, searched at random for the complexes, intermediates and saddles, with protons passing directly or by way of the other molecules. It kept only paths on which the named etchant breaks the named bond, though a water may bind the centre too, and which leave the cluster's other bonds whole. So an attack by another of the molecules, on another bond or on a capping group may be faster. It also left out structures with a further bridge to a metal, which can be much lower. Most of that search ran on a quicker network that we taught to copy the potential, which then refined the lowest. A second search tried more of the waters on each metal, and other ways of sharing them and their protons, at the minima and saddles of the likelier paths, and a third did so again at those that then seemed to decide the barrier. DFT converged those that seemed clearly lower, and ωB97M-V chose among them. B3LYP-D4 binds each of a metal's ligands about 10 kJ/mol more weakly than ωB97M-V. That, and its liking for H₃O⁺, were then allowed for in choosing those forms, the paths and the side wells. All structures are closed shells, so no path by way of radicals, or of the solid's own electrons and holes, was searched.", "structures_and_vibrations": "B3LYP-D4 in PySCF, in a C-PCM continuum of water with SMD's radii (but at least 2 Å for metals), then converged the lowest candidates, followed each saddle downhill to both its ends by relaxations in short steps, and gave the vibrations, by differences of its forces. Its basis is def2-SVP on H to F, and def2-TZVP on heavier atoms without the main groups' f functions, with diffuse functions on N, chalcogens and halogens. Every structure, vibration and energy here is from DFT or beyond. ", "energies": "Final energies are single points by PySCF, in the def2-TZVPD basis with density fitting, in SMD's continuum of water at 25 °C, with SMD18's radii for Br and I and at least 2 Å for each metal. Elements past Kr have def2's scalar-relativistic core potentials, and there is no other relativity, no spin–orbit coupling and no counterpoise correction. The second continuum is C-PCM, with 1.2 times the van der Waals radii (1.32 Å for H, and at least 2.4 Å for metals) and no surface tensions. The values in a vacuum are on the same structures. There most ions with two or more negative charges don't bind their last electrons, which only the basis holds in. CCSD(T) is a composite estimate of its basis limit in a vacuum, with ωB97M-V's solvation energy added: Hartree–Fock in quadruple zeta, MP2's correlation extrapolated from triple and quadruple zeta (both by PySCF), and Psi4's DLPNO-CCSD(T) less its local MP2 in triple zeta, with its normal cut-offs, but for a tight one on pairs and looser ones on triples. The bases are jun-cc-pV(n+d)Z for H, B to F and Al to Cl, cc-pwCVnZ for the d block, and aug-cc-pwCVnZ less its highest diffuse shell for the heavier p block, with core potentials from Cu on. The d block's outer cores and the heavier p block's d shells are correlated, and other cores are frozen. On 14 small reactions of ours, the local approximation was 0.014 eV (0.6% of their mean size) from canonical CCSD(T) on average, and at most 0.04 eV (3%), and bound every complex a little too weakly.", "charges_and_bond_orders": "Charges, Wiberg's bond orders (both in intrinsic atomic orbitals) and frontier levels are ωB97M-V's in SMD. Atoms are numbered by their lines in that point's own structure, and angles are in degrees.", "free_energies": "A free energy adds to each method's energy the zero-point and thermal terms of a rigid rotor and harmonic oscillator, with Grimme's free-rotor entropy for soft modes, at 1 mol/L. Each state is the lowest arrangement that was found for it, with no symmetry number or entropy of conformers, so values are for one bond. Changes of conformer and of hydrogen bonds, the moves of protons away from an intermediate's centre or within the reactants' and products' complexes, and a metal's uptake of water are all taken to be fast.", "barriers_and_rates": "The barrier is the largest rise in free energy along the path, from the separate reactants, their complex, or any intermediate that is reached before that rise's top. B3LYP-D4, with estimated thermal terms, judges which minima off the path are so reached. But where such a minimum seemed deep enough to raise the barrier, and its way in lay within about 30 kJ/mol of that top, ωB97M-V at 25 °C settles it for all methods. Every method's barrier is along the path that is lowest by ωB97M-V, which needn't be its own lowest. Rates are Eyring's, with no tunnelling or recrossing. The continuum is that of pure water at 25 °C at every temperature, which is a rough stand-in for a hot or concentrated bath, and its own entropy is counted in the energy. Bringing molecules together costs a gas's entropy here, so a barrier from the separate reactants probably grows too fast with temperature, by roughly 15 kJ/mol in 100 K, and these rates give no reliable activation energy."}, "known_errors": "These calculations missed their check against measurements, in every method. On 31 measured rates of molecules in water, ωB97M-V's barriers are 13 kJ/mol (17%) off on average, which is over a hundredfold in rate. It orders 49 of 53 clearly different pairs of molecules' rates rightly, but its differences are about as far off as the measured ones are large. Against 19 etch rates of Si, Ge and their compounds, each taken as one site's barrier, it's 27 kJ/mol (30%) off, and orders only 16 of 21 clear pairs rightly, so it doesn't predict selectivities. Its 22 activation energies are 30 kJ/mol (51%) too low on average. No molecule tested an oxidation, fluoride's attack on Si, or any bond of Si or Ge but Si–O, and nothing tested HfO₂, ZrO₂, a low-k film or any III–V compound but AlN. For metals, ωB97M-V's barriers are 15 kJ/mol (29%) too low on average for eight exchanges on dissolved Al and Ga. Against nine etch rates of metals' oxides they are 44 (54%) too low, and order only 8 of 14 clear pairs rightly. In our own tests, three new searches in place of the one, with an earlier and less thorough way of following them up, moved 102 barriers by 4 kJ/mol (6%) on average, 13 of them by over 10, and by at most 26. Converging and vibrating the structures again in a triple-zeta basis on every atom moved 21 smaller cases' barriers by 1.2 kJ/mol (1.4%) on average, and by at most 4. The forces leave out the grid's response. Adding it, on a finer grid, moved 34 structures' free energies by 0.3 kJ/mol on average (0.4% of a typical barrier), and by at most 3.", "separate_reactants": {"about": "The zero of every level is the cluster alone at 1 mol/L, and the etchant together with its waters at 1 mol/L, each in the continuum. The cluster's form has OH(Zn) and OH(Zn)(Zn) in place of the named form's O(Zn)(Zn) and OH₂(Zn), since none was found that is clearly lower by ωB97M-V. Its metal has taken up no more water there, so the other levels include any that it then binds. The etchant's waters are arranged as in a further search, for forms with fewer hydrogen bonds, whose softer vibrations lower the free energy. ", "cluster": {"centre": "Zn6", "centre's_charge": 1.54, "centre's_neighbours": [{"atoms": "Zn6–O5", "group": "OH(Zn), which leaves", "length_ang": 2.0, "bond_order": 0.16, "charge": -1.17, "hydrogen_bonds_accepted": 0}, {"atoms": "Zn6–O7", "group": "OH", "length_ang": 1.952, "bond_order": 0.21, "charge": -1.08, "hydrogen_bonds_accepted": 1, "angle_from_the_leaving_atom": 105}, {"atoms": "Zn6–O8", "group": "OH₂", "length_ang": 2.078, "bond_order": 0.12, "charge": -0.81, "hydrogen_bonds_accepted": 0, "angle_from_the_leaving_atom": 111}, {"atoms": "Zn6–O9", "group": "OH", "length_ang": 1.949, "bond_order": 0.21, "charge": -1.08, "hydrogen_bonds_accepted": 1, "angle_from_the_leaving_atom": 101}], "highest_filled_eV": -10.229, "lowest_empty_eV": 0.43, "imaginary_modes_counted_as_real_per_cm": ["68i"]}, "etchant_with_its_waters": {"molecules": "HF₂⁻ + 3 H₂O", "highest_filled_eV": -11.33, "imaginary_modes_counted_as_real_per_cm": ["52i"]}}, "mechanism": "binding first: the metal takes a new group, beside its waters or in place of one, and the bond breaks afterwards", "lowest_path_found": [{"point": "the reactants' complex", "molecules": "Zn₂H₁₁O₇⁺ + 2 F⁻ + 3 H₂O", "free_energy_at_25_C_kJ_per_mol": {"ωB97M-V": -20.3, "PBE0-D3(BJ)": -30.0, "r²SCAN-D4": -33.6, "LC-ωPBE-D3(BJ)": -19.7, "ωB97M-V in C-PCM": -29.8}, "energy_without_thermal_terms_by_ωB97M-V_kJ_per_mol": -113.3, "centre": "Zn6", "centre's_charge": 1.55, "centre's_neighbours": [{"atoms": "Zn6–O5", "group": "OH(Zn), which leaves", "length_ang": 1.974, "bond_order": 0.17, "charge": -1.17, "hydrogen_bonds_accepted": 0}, {"atoms": "Zn6–O7", "group": "OH₂", "length_ang": 2.02, "bond_order": 0.16, "charge": -0.89, "hydrogen_bonds_accepted": 0, "angle_from_the_leaving_atom": 111}, {"atoms": "Zn6–O8", "group": "OH₂", "length_ang": 2.046, "bond_order": 0.14, "charge": -0.84, "hydrogen_bonds_accepted": 0, "angle_from_the_leaving_atom": 105}, {"atoms": "Zn6–O9", "group": "OH", "length_ang": 1.929, "bond_order": 0.22, "charge": -1.1, "hydrogen_bonds_accepted": 1, "angle_from_the_leaving_atom": 105}]}, {"point": "saddle 1", "what": "Between the two ends of its descents, Zn6–F10 forms.", "unstable_mode_per_cm": "101i", "that_mode_mostly_changes": ["Zn6–F10"], "free_energy_at_25_C_kJ_per_mol": {"ωB97M-V": -4.5, "PBE0-D3(BJ)": -10.9, "r²SCAN-D4": -21.2, "LC-ωPBE-D3(BJ)": -1.2, "ωB97M-V in C-PCM": -19.0}, "energy_without_thermal_terms_by_ωB97M-V_kJ_per_mol": -98.1, "centre": "Zn6", "centre's_charge": 1.55, "centre's_neighbours": [{"atoms": "Zn6–O5", "group": "OH(Zn), which leaves", "length_ang": 1.942, "bond_order": 0.21, "charge": -1.16, "hydrogen_bonds_accepted": 0}, {"atoms": "Zn6–O7", "group": "OH₂", "length_ang": 2.014, "bond_order": 0.16, "charge": -0.89, "hydrogen_bonds_accepted": 0, "angle_from_the_leaving_atom": 128}, {"atoms": "Zn6–O8", "group": "OH₂", "length_ang": 2.037, "bond_order": 0.14, "charge": -0.84, "hydrogen_bonds_accepted": 0, "angle_from_the_leaving_atom": 118}, {"atoms": "Zn6–O9", "group": "OH₂", "length_ang": 2.059, "bond_order": 0.13, "charge": -0.88, "hydrogen_bonds_accepted": 0, "angle_from_the_leaving_atom": 96}, {"atoms": "Zn6–F10", "group": "F", "length_ang": 2.571, "bond_order": 0.04, "charge": -0.72, "hydrogen_bonds_accepted": 3, "angle_from_the_leaving_atom": 84}]}, {"point": "intermediate 1", "what": "an intermediate with the bond whole, and a new group other than water on the metal", "molecules": "Zn₂H₉O₆F + F⁻ + 4 H₂O", "free_energy_at_25_C_kJ_per_mol": {"ωB97M-V": -25.5, "PBE0-D3(BJ)": -31.1, "r²SCAN-D4": -40.2, "LC-ωPBE-D3(BJ)": -19.6, "ωB97M-V in C-PCM": -37.8}, "energy_without_thermal_terms_by_ωB97M-V_kJ_per_mol": -128.7, "centre": "Zn6", "centre's_charge": 1.55, "centre's_neighbours": [{"atoms": "Zn6–O5", "group": "OH(Zn), which leaves", "length_ang": 1.978, "bond_order": 0.17, "charge": -1.18, "hydrogen_bonds_accepted": 0}, {"atoms": "Zn6–O8", "group": "OH₂", "length_ang": 2.05, "bond_order": 0.14, "charge": -0.84, "hydrogen_bonds_accepted": 0, "angle_from_the_leaving_atom": 105}, {"atoms": "Zn6–O9", "group": "OH", "length_ang": 1.946, "bond_order": 0.21, "charge": -1.04, "hydrogen_bonds_accepted": 2, "angle_from_the_leaving_atom": 108}, {"atoms": "Zn6–F11", "group": "F", "length_ang": 1.951, "bond_order": 0.15, "charge": -0.79, "hydrogen_bonds_accepted": 2, "angle_from_the_leaving_atom": 105}]}, {"point": "saddle 2", "what": "Between the two ends of its descents, Zn6–F11 forms.", "unstable_mode_per_cm": "105i", "that_mode_mostly_changes": ["Zn6–F11"], "free_energy_at_25_C_kJ_per_mol": {"ωB97M-V": -5.0, "PBE0-D3(BJ)": 3.1, "r²SCAN-D4": -14.3, "LC-ωPBE-D3(BJ)": 11.0, "ωB97M-V in C-PCM": -14.8}, "energy_without_thermal_terms_by_ωB97M-V_kJ_per_mol": -100.1, "centre": "Zn6", "centre's_charge": 1.56, "centre's_neighbours": [{"atoms": "Zn6–O5", "group": "OH(Zn), which leaves", "length_ang": 1.959, "bond_order": 0.2, "charge": -1.15, "hydrogen_bonds_accepted": 0}, {"atoms": "Zn6–O7", "group": "OH₂", "length_ang": 2.027, "bond_order": 0.16, "charge": -0.88, "hydrogen_bonds_accepted": 0, "angle_from_the_leaving_atom": 112}, {"atoms": "Zn6–F10", "group": "F", "length_ang": 1.97, "bond_order": 0.14, "charge": -0.81, "hydrogen_bonds_accepted": 1, "angle_from_the_leaving_atom": 103}, {"atoms": "Zn6–F11", "group": "F", "length_ang": 2.431, "bond_order": 0.05, "charge": -0.72, "hydrogen_bonds_accepted": 3, "angle_from_the_leaving_atom": 87}, {"atoms": "Zn6–O12", "group": "OH₂", "length_ang": 2.082, "bond_order": 0.13, "charge": -0.82, "hydrogen_bonds_accepted": 0, "angle_from_the_leaving_atom": 126}]}, {"point": "intermediate 2", "what": "an intermediate with the bond whole, and a new group other than water on the metal", "molecules": "Zn₂H₇O₅F₂⁻ + 5 H₂O", "free_energy_at_25_C_kJ_per_mol": {"ωB97M-V": -26.3, "PBE0-D3(BJ)": -28.8, "r²SCAN-D4": -35.3, "LC-ωPBE-D3(BJ)": -16.5, "ωB97M-V in C-PCM": -42.3}, "energy_without_thermal_terms_by_ωB97M-V_kJ_per_mol": -121.5, "centre": "Zn6", "centre's_charge": 1.56, "centre's_neighbours": [{"atoms": "Zn6–O5", "group": "OH(Zn), which leaves", "length_ang": 1.974, "bond_order": 0.18, "charge": -1.18, "hydrogen_bonds_accepted": 0}, {"atoms": "Zn6–O7", "group": "OH", "length_ang": 1.959, "bond_order": 0.2, "charge": -1.04, "hydrogen_bonds_accepted": 2, "angle_from_the_leaving_atom": 107}, {"atoms": "Zn6–F10", "group": "F", "length_ang": 1.942, "bond_order": 0.16, "charge": -0.81, "hydrogen_bonds_accepted": 1, "angle_from_the_leaving_atom": 110}, {"atoms": "Zn6–F11", "group": "F", "length_ang": 1.987, "bond_order": 0.13, "charge": -0.77, "hydrogen_bonds_accepted": 2, "angle_from_the_leaving_atom": 110}]}, {"point": "saddle 3", "what": "Between the two ends of its descents, Zn6–O9 forms and Zn6–O5 breaks.", "unstable_mode_per_cm": "82i", "that_mode_mostly_changes": ["O5–Zn6"], "free_energy_at_25_C_kJ_per_mol": {"ωB97M-V": 14.0, "PBE0-D3(BJ)": 22.0, "r²SCAN-D4": 4.0, "LC-ωPBE-D3(BJ)": 28.7, "ωB97M-V in C-PCM": -2.1}, "energy_without_thermal_terms_by_ωB97M-V_kJ_per_mol": -82.3, "centre": "Zn6", "centre's_charge": 1.57, "centre's_neighbours": [{"atoms": "Zn6–O5", "group": "OH(Zn), which leaves", "length_ang": 2.541, "bond_order": 0.05, "charge": -1.05, "hydrogen_bonds_accepted": 2}, {"atoms": "Zn6–O7", "group": "OH₂", "length_ang": 2.144, "bond_order": 0.11, "charge": -0.84, "hydrogen_bonds_accepted": 0, "angle_from_the_leaving_atom": 83}, {"atoms": "Zn6–O8", "group": "OH₂", "length_ang": 2.116, "bond_order": 0.13, "charge": -0.86, "hydrogen_bonds_accepted": 0, "angle_from_the_leaving_atom": 94}, {"atoms": "Zn6–O9", "group": "OH₂", "length_ang": 2.276, "bond_order": 0.08, "charge": -0.83, "hydrogen_bonds_accepted": 0, "angle_from_the_leaving_atom": 66}, {"atoms": "Zn6–F10", "group": "F", "length_ang": 1.949, "bond_order": 0.15, "charge": -0.9, "hydrogen_bonds_accepted": 0, "angle_from_the_leaving_atom": 164}, {"atoms": "Zn6–F11", "group": "F", "length_ang": 1.984, "bond_order": 0.14, "charge": -0.82, "hydrogen_bonds_accepted": 1, "angle_from_the_leaving_atom": 80}]}, {"point": "the products' complex", "molecules": "ZnH₇O₄⁺ + ZnH₄O₃F⁻ + F⁻ + 3 H₂O", "free_energy_at_25_C_kJ_per_mol": {"ωB97M-V": -9.0, "PBE0-D3(BJ)": -20.8, "r²SCAN-D4": -25.9, "LC-ωPBE-D3(BJ)": -6.7, "ωB97M-V in C-PCM": -26.4}, "energy_without_thermal_terms_by_ωB97M-V_kJ_per_mol": -106.4, "centre": "Zn6", "centre's_charge": 1.55, "centre's_neighbours": [{"atoms": "Zn6–O5", "group": "OH₂(Zn), which leaves", "length_ang": 3.606, "bond_order": 0, "charge": -0.91, "hydrogen_bonds_accepted": 0}, {"atoms": "Zn6–O8", "group": "OH₂", "length_ang": 2.087, "bond_order": 0.12, "charge": -0.87, "hydrogen_bonds_accepted": 0}, {"atoms": "Zn6–O9", "group": "OH", "length_ang": 1.959, "bond_order": 0.2, "charge": -1.03, "hydrogen_bonds_accepted": 2}, {"atoms": "Zn6–F11", "group": "F", "length_ang": 1.924, "bond_order": 0.17, "charge": -0.89, "hydrogen_bonds_accepted": 0}, {"atoms": "Zn6–O12", "group": "OH", "length_ang": 1.953, "bond_order": 0.2, "charge": -1.08, "hydrogen_bonds_accepted": 1}]}], "barrier": {"at_25_C_kJ_per_mol": {"ωB97M-V": 40.3, "PBE0-D3(BJ)": 53.1, "r²SCAN-D4": 44.3, "LC-ωPBE-D3(BJ)": 48.4, "ωB97M-V in C-PCM": 40.2}, "range_over_the_methods_kJ_per_mol": 12.9, "that_range_as_percent_of_ωB97M-V's_barrier": 32, "by_ωB97M-V_it_runs": "from intermediate 2 to saddle 3", "its_parts_by_ωB97M-V_kJ_per_mol": {"energy_in_a_vacuum": 137.2, "the_continuum": -98.1, "zero_point_energy": -2.0, "thermal_enthalpy": -1.8, "minus_T_times_entropy": 5.0}, "the_same_rise_by_the_structures'_B3LYP-D4_kJ_per_mol": 50.8}, "rates": [{"celsius": 25, "barrier_by_ωB97M-V_kJ_per_mol": 40.3, "log10_of_the_rate_per_second_with_1_mol_per_L_of_etchant": {"ωB97M-V": 5.7, "PBE0-D3(BJ)": 3.5, "r²SCAN-D4": 5.0, "LC-ωPBE-D3(BJ)": 4.3, "ωB97M-V in C-PCM": 5.8}}, {"celsius": 80, "barrier_by_ωB97M-V_kJ_per_mol": 40.9, "log10_of_the_rate_per_second_with_1_mol_per_L_of_etchant": {"ωB97M-V": 6.8, "PBE0-D3(BJ)": 5.1, "r²SCAN-D4": 6.4, "LC-ωPBE-D3(BJ)": 5.7, "ωB97M-V in C-PCM": 6.8}}], "another_path": {"mechanism": "binding first: the metal takes a new group, beside its waters or in place of one, and the bond breaks afterwards", "points": ["the reactants' complex", "saddle 1", "intermediate 1", {"point": "saddle 4", "what": "Between the two ends of its descents, Zn6–O12 forms and Zn6–O5 breaks.", "unstable_mode_per_cm": "108i", "that_mode_mostly_changes": ["O5–Zn6"], "free_energy_at_25_C_kJ_per_mol": {"ωB97M-V": 14.3, "PBE0-D3(BJ)": 16.1, "r²SCAN-D4": 0.1, "LC-ωPBE-D3(BJ)": 24.4, "ωB97M-V in C-PCM": -5.3}, "energy_without_thermal_terms_by_ωB97M-V_kJ_per_mol": -81.5, "centre": "Zn6", "centre's_charge": 1.56, "centre's_neighbours": [{"atoms": "Zn6–O5", "group": "OH(Zn), which leaves", "length_ang": 2.671, "bond_order": 0.04, "charge": -1.1, "hydrogen_bonds_accepted": 1}, {"atoms": "Zn6–O7", "group": "OH₂", "length_ang": 2.159, "bond_order": 0.11, "charge": -0.85, "hydrogen_bonds_accepted": 0, "angle_from_the_leaving_atom": 79}, {"atoms": "Zn6–O8", "group": "OH₂", "length_ang": 2.128, "bond_order": 0.12, "charge": -0.86, "hydrogen_bonds_accepted": 0, "angle_from_the_leaving_atom": 88}, {"atoms": "Zn6–O9", "group": "OH₂", "length_ang": 2.084, "bond_order": 0.14, "charge": -0.88, "hydrogen_bonds_accepted": 0, "angle_from_the_leaving_atom": 88}, {"atoms": "Zn6–F11", "group": "F", "length_ang": 1.937, "bond_order": 0.16, "charge": -0.89, "hydrogen_bonds_accepted": 0, "angle_from_the_leaving_atom": 166}, {"atoms": "Zn6–O12", "group": "OH₂", "length_ang": 2.156, "bond_order": 0.11, "charge": -0.85, "hydrogen_bonds_accepted": 0, "angle_from_the_leaving_atom": 62}]}, "the products' complex"], "barrier_at_25_C_kJ_per_mol": {"ωB97M-V": 40.6, "PBE0-D3(BJ)": 47.2, "r²SCAN-D4": 40.4, "LC-ωPBE-D3(BJ)": 44.1, "ωB97M-V in C-PCM": 37.0}}, "other_minima": [{"point": "intermediate 3", "what": "an intermediate with the bond whole, and a new group other than water on the metal", "molecules": "Zn₂H₉O₆F + F⁻ + 4 H₂O", "free_energy_at_25_C_kJ_per_mol": {"ωB97M-V": 6.5, "PBE0-D3(BJ)": -4.3, "r²SCAN-D4": -12.7, "LC-ωPBE-D3(BJ)": 12.3, "ωB97M-V in C-PCM": -5.5}, "energy_without_thermal_terms_by_ωB97M-V_kJ_per_mol": -100.0, "centre": "Zn6", "centre's_charge": 1.55, "centre's_neighbours": [{"atoms": "Zn6–O5", "group": "OH₂(Zn), which leaves", "length_ang": 2.21, "bond_order": 0.08, "charge": -0.87, "hydrogen_bonds_accepted": 0}, {"atoms": "Zn6–O7", "group": "OH", "length_ang": 1.941, "bond_order": 0.22, "charge": -1.04, "hydrogen_bonds_accepted": 2, "angle_from_the_leaving_atom": 96}, {"atoms": "Zn6–O9", "group": "OH", "length_ang": 1.929, "bond_order": 0.24, "charge": -1.06, "hydrogen_bonds_accepted": 2, "angle_from_the_leaving_atom": 96}, {"atoms": "Zn6–F10", "group": "F", "length_ang": 1.938, "bond_order": 0.16, "charge": -0.83, "hydrogen_bonds_accepted": 1, "angle_from_the_leaving_atom": 98}]}], "ways_into_side_wells": [{"from": "intermediate 1", "to": "intermediate 3", "point": "saddle 5", "what": "Between the two ends of its descents, H21 moves from O12 to O5 and H26 moves from O9 to O12.", "unstable_mode_per_cm": "634i", "that_mode_mostly_changes": ["O5–H21", "O12–H21"], "free_energy_at_25_C_kJ_per_mol": {"ωB97M-V": 11.6, "PBE0-D3(BJ)": -2.0, "r²SCAN-D4": -13.9, "LC-ωPBE-D3(BJ)": 14.2, "ωB97M-V in C-PCM": -1.8}, "energy_without_thermal_terms_by_ωB97M-V_kJ_per_mol": -87.7, "centre": "Zn6", "centre's_charge": 1.55, "centre's_neighbours": [{"atoms": "Zn6–O5", "group": "OH(Zn), which leaves", "length_ang": 2.124, "bond_order": 0.1, "charge": -0.99, "hydrogen_bonds_accepted": 1}, {"atoms": "Zn6–O7", "group": "OH", "length_ang": 1.948, "bond_order": 0.22, "charge": -1.04, "hydrogen_bonds_accepted": 2, "angle_from_the_leaving_atom": 100}, {"atoms": "Zn6–O9", "group": "OH", "length_ang": 1.953, "bond_order": 0.22, "charge": -1.04, "hydrogen_bonds_accepted": 2, "angle_from_the_leaving_atom": 96}, {"atoms": "Zn6–F10", "group": "F", "length_ang": 1.943, "bond_order": 0.16, "charge": -0.83, "hydrogen_bonds_accepted": 1, "angle_from_the_leaving_atom": 102}], "other_changing_bonds": [{"atoms": "O5–H21", "length_ang": 1.252, "bond_order": 0.39}, {"atoms": "O12–H21", "length_ang": 1.175, "bond_order": 0.46}]}], "net_reaction": {"about": "That bond's reaction with the neutral reagent, between separate molecules in the continuum with no explicit water, each at 1 mol/L but for water, which is pure. The form of [OH][Zn](<-[OH2])(<-[OH2])[O][Zn]([OH])(<-[OH2])<-[OH2] that is used has OH(Zn) and OH(Zn)(Zn) in place of the named form's O(Zn)(Zn) and OH₂(Zn), since none was found that is clearly lower by ωB97M-V. Against eight measured equilibria, ωB97M-V's net reactions are 28 kJ/mol (109%) too favourable for the four in which HF replaces a borate's OH, and 6 (47%) off on average for the rest. Against the NBS tables (Wagman et al., J. Phys. Chem. Ref. Data 11, Suppl. 2, 1982), ωB97M-V in SMD hydrates a lone HF 14 kJ/mol (43%) too weakly, and a water 4 kJ/mol (16%) too strongly, which by itself makes the side with HF too high.", "smiles": "F + [OH][Zn](<-[OH2])(<-[OH2])[O][Zn]([OH])(<-[OH2])<-[OH2] >> [OH][Zn](<-[OH2])(<-[OH2])[F] + [OH][Zn]([OH])(<-[OH2])<-[OH2]", "free_energy_at_25_C_kJ_per_mol": {"ωB97M-V": -2.6, "PBE0-D3(BJ)": 7.8, "r²SCAN-D4": 8.8, "LC-ωPBE-D3(BJ)": 1.1, "CCSD(T)": -6.8, "ωB97M-V in C-PCM": 21.1}, "energy_without_thermal_terms_by_ωB97M-V_kJ_per_mol": 31.6}, "other_saddles_or_held_points": {"about": "These are the structures' own B3LYP-D4 energies, with no thermal terms, above the reactants' complex. None is on the paths above.", "list": [{"between": ["the products' complex", "intermediate 3"], "is_a_saddle": true, "energy_kJ_per_mol": 26.6, "changing_bonds_ang": ["O–Zn 3.10"]}]}, "starts_in_the_search": 10208, "series": ["Zn(OH)(H₂O)₂ bound to a metal through O, in which what changes is the group that leaves", "Zn(OH)(H₂O)₂–OZn(OH)(H₂O)₂ with each etchant"], "structures_ang": {"the separate cluster": ["O -0.605 -3.624 -0.699", "Zn -0.295 -1.828 -0.171", "O -1.988 -0.972 0.653", "O 0.930 -1.546 1.468", "O 0.403 -0.329 -1.268", "Zn 0.330 1.320 -0.140", "O -1.556 1.515 0.321", "O 0.944 2.981 -1.228", "O 1.636 0.887 1.240", "H 0.027 -3.891 -1.382", "H -2.810 -1.234 0.212", "H -1.909 0.059 0.555", "H 1.707 -2.126 1.479", "H 1.834 2.918 -1.614", "H -1.686 2.044 1.121", "H -0.098 -0.233 -2.091", "H 0.359 3.230 -1.963", "H 1.492 1.397 2.049", "H 1.285 -0.569 1.457"], "the reactants' complex": ["O -3.842 -1.264 0.062", "Zn -1.946 -1.050 -0.078", "O -0.912 -2.699 -0.714", "O -1.236 -0.635 1.796", "O -1.112 0.328 -1.242", "Zn 0.820 0.045 -1.527", "O 1.852 0.370 0.178", "O 1.427 1.600 -2.710", "O 0.963 -1.744 -2.235", "F 1.134 2.658 1.043", "F 1.219 -1.342 1.968", "O -1.192 2.043 1.969", "O 0.922 3.733 -1.276", "O 0.554 -3.747 1.304", "H -4.234 -1.404 -0.811", "H -0.450 -3.156 0.039", "H 1.828 -2.141 -2.056", "H -0.277 -0.916 1.900", "H -1.235 0.354 1.924", "H 1.601 1.267 0.560", "H 2.372 1.592 -2.928", "H 1.256 2.464 -2.214", "H -0.158 -2.408 -1.338", "H -1.305 1.218 -0.916", "H 0.004 4.021 -1.398", "H -0.286 2.319 1.642", "H -1.274 2.421 2.857", "H 0.967 3.358 -0.346", "H 1.636 -0.313 0.885", "H 0.048 -4.123 2.040", "H 0.856 -2.848 1.622"], "saddle 1": ["O -3.622 -0.475 0.716", "Zn -1.890 -1.192 0.211", "O -1.528 -2.835 -0.786", "O -0.883 -1.227 2.007", "O -0.850 0.141 -0.895", "Zn 1.018 -0.342 -1.114", "O 2.356 -0.762 0.331", "O 2.070 0.582 -2.593", "O 0.667 -2.224 -1.871", "F 1.448 1.662 0.439", "F 1.356 -2.397 1.878", "O -0.373 1.412 2.312", "O 2.541 2.915 -1.486", "O -2.903 1.996 1.321", "H -4.246 -0.511 -0.023", "H -1.485 -3.608 -0.206", "H -0.216 -2.574 -1.428", "H 0.001 -1.720 1.964", "H -0.653 -0.279 2.210", "H 2.301 0.122 0.758", "H 2.314 1.518 -2.309", "H 1.589 0.663 -3.432", "H 1.361 -2.866 -1.658", "H -0.912 1.016 -0.485", "H 2.147 2.517 -0.650", "H -1.236 1.702 1.933", "H 0.300 1.556 1.594", "H 3.475 3.076 -1.287", "H 1.970 -1.452 0.999", "H -3.225 1.077 1.051", "H -2.893 2.511 0.501"], "intermediate 1": ["O 1.236 -2.832 -0.405", "Zn 1.387 -0.922 -0.539", "O 3.196 -0.040 -0.799", "O 0.401 -0.201 -2.207", "O 0.446 -0.051 0.963", "Zn -1.342 0.622 0.450", "O 0.634 2.480 -1.955", "O -2.517 0.275 2.093", "O -1.942 -0.399 -1.093", "F 2.931 2.412 -0.661", "F -1.100 2.540 0.185", "O -2.266 -2.337 2.338", "O -1.461 -2.906 -0.164", "O 1.362 2.688 1.465", "H 1.538 -3.269 -1.214", "H 3.872 -0.322 -0.164", "H 3.129 0.988 -0.727", "H 0.525 0.790 -2.219", "H -0.572 -0.308 -1.957", "H 1.516 2.518 -1.501", "H -3.455 0.495 1.975", "H -2.478 -0.720 2.255", "H -2.776 -0.103 -1.484", "H 0.945 0.728 1.275", "H -1.708 -2.034 -0.571", "H -1.917 -2.599 1.437", "H -1.555 -2.552 2.961", "H -0.468 -2.947 -0.259", "H -0.020 2.586 -1.228", "H 0.478 2.785 1.054", "H 1.983 2.632 0.697"], "saddle 2": ["O 1.908 0.085 1.515", "Zn 1.491 1.142 -0.436", "O -0.204 1.870 0.336", "O 3.186 2.084 -0.533", "O 1.200 -0.712 -1.206", "Zn -0.535 -1.490 -0.735", "O -1.713 -0.173 0.258", "O -1.324 -0.959 2.870", "O -0.016 1.580 2.986", "F -1.478 -1.544 -2.464", "F 0.464 -2.095 1.397", "O -0.870 -3.480 -0.219", "O -1.417 0.915 -3.297", "O 0.905 2.045 -2.457", "H 1.412 -0.776 1.476", "H -0.527 2.645 -0.143", "H -1.172 0.712 0.276", "H 3.735 1.837 0.224", "H -2.161 1.365 -2.871", "H -1.798 -0.429 1.205", "H 1.563 1.862 -3.145", "H -0.623 -1.504 2.412", "H -0.157 1.811 2.025", "H 1.417 0.608 2.185", "H -1.849 -1.573 3.404", "H -0.457 -4.131 -0.809", "H -0.288 -3.399 0.577", "H -0.543 0.764 3.110", "H 1.261 -0.657 -2.171", "H -1.473 -0.032 -2.987", "H 0.063 1.628 -2.782"], "intermediate 2": ["O 1.646 1.702 0.560", "Zn 0.338 1.893 -1.033", "O -1.334 2.497 0.034", "O 1.041 3.223 -2.210", "O -0.168 0.082 -1.581", "Zn -1.322 -0.950 -0.356", "O -2.631 0.294 0.402", "O 1.996 -1.698 -1.967", "O -0.109 2.344 2.543", "F -1.915 -2.586 -1.219", "F -0.253 -1.602 1.187", "O 0.276 -3.801 -1.974", "O -1.536 0.079 2.860", "O 2.236 -0.903 0.705", "H 1.917 0.741 0.647", "H -1.940 1.684 0.155", "H -1.027 2.704 0.944", "H 0.626 3.158 -3.082", "H -0.938 -0.604 2.480", "H -3.536 0.179 0.079", "H 1.325 -1.212 0.949", "H 1.436 -2.517 -2.005", "H 0.024 2.837 3.366", "H 1.145 1.922 1.384", "H 2.613 -1.756 -2.712", "H -0.579 -3.383 -1.678", "H 0.489 -4.452 -1.288", "H -0.617 1.519 2.780", "H 0.618 -0.448 -1.824", "H -2.140 0.232 2.088", "H 2.319 -1.179 -0.234"], "saddle 3": ["O 2.587 0.681 -1.958", "Zn 0.718 0.666 -1.026", "O -0.819 0.481 -2.206", "O 0.671 2.162 0.232", "O 0.748 -1.031 0.009", "Zn -1.378 -0.811 1.382", "O -0.330 0.848 2.246", "O -2.298 0.497 -0.003", "O 0.282 -1.984 2.406", "F -2.719 -0.910 2.794", "F -1.845 -2.407 0.301", "O -1.771 3.183 0.369", "O -1.564 -2.143 -2.319", "O 3.361 -1.393 -0.450", "H 3.074 -0.067 -1.509", "H 0.148 1.392 1.538", "H -0.972 1.219 -2.813", "H 1.497 2.658 0.315", "H -1.307 -1.192 -2.392", "H 0.362 0.520 2.840", "H 2.402 -1.350 -0.159", "H -2.235 1.449 0.254", "H 0.745 -1.768 1.550", "H 2.560 0.457 -2.902", "H -1.852 0.474 -0.903", "H -1.893 3.531 1.265", "H -0.805 2.924 0.320", "H 0.102 -2.936 2.371", "H 0.349 -1.725 -0.539", "H -1.701 -2.271 -1.346", "H 3.881 -1.155 0.333"], "the products' complex": ["O -1.551 0.389 2.656", "Zn 0.010 -0.083 1.629", "O 1.800 -0.519 2.465", "O 0.420 1.441 0.363", "O -0.389 -1.781 0.655", "Zn -2.810 0.309 -1.011", "O 1.065 -0.032 -2.633", "O -3.218 1.144 0.857", "O -1.162 1.161 -1.640", "F 3.394 -1.024 0.629", "F -4.390 0.776 -2.004", "O -2.489 -1.600 -0.757", "O 2.878 1.092 -0.753", "O 1.674 -2.224 -1.008", "H -1.374 1.132 3.250", "H 2.172 0.191 3.011", "H 2.499 -0.728 1.738", "H 1.333 1.391 -0.017", "H -0.217 1.397 -0.439", "H 0.209 0.371 -2.321", "H -4.113 0.938 1.169", "H -2.576 0.849 1.608", "H -1.344 1.993 -2.100", "H 0.347 -2.017 0.026", "H 3.188 0.302 -0.223", "H -3.239 -2.029 -0.321", "H -1.259 -1.734 0.090", "H 3.576 1.761 -0.689", "H 1.751 0.469 -2.148", "H 2.368 -1.822 -0.427", "H 1.449 -1.512 -1.653"], "saddle 4": ["O -1.838 0.937 2.323", "Zn -0.057 0.500 1.650", "O 3.216 -1.138 1.550", "O 0.795 1.857 0.514", "O -0.331 -1.135 0.615", "Zn -1.797 -0.255 -1.437", "O -0.496 -1.657 -2.438", "O -2.855 0.962 -0.048", "O -0.359 1.222 -1.743", "F 1.571 -0.236 -2.746", "F -3.053 -0.047 -2.897", "O -2.516 -1.964 -0.337", "O 2.854 0.497 -0.546", "O 1.343 -0.057 3.092", "H -1.869 1.813 2.731", "H 2.961 -2.045 1.323", "H 3.092 -0.609 0.710", "H 0.037 1.567 -0.879", "H 0.786 2.757 0.867", "H 0.375 -1.178 -2.627", "H -2.493 0.992 0.914", "H -2.873 1.883 -0.348", "H 0.409 0.783 -2.199", "H 0.463 -1.449 0.160", "H 2.427 0.166 -1.379", "H -3.256 -1.723 0.241", "H -1.670 -1.831 0.216", "H 2.160 1.085 -0.141", "H -0.858 -1.906 -3.302", "H 1.732 0.688 3.578", "H 2.099 -0.479 2.582"], "intermediate 3": ["O 0.750 2.798 -1.420", "Zn -0.473 1.582 -0.612", "O -2.407 1.535 -1.123", "O -0.447 1.655 1.397", "O 0.197 -0.385 -0.827", "Zn 1.160 -1.263 0.957", "O 1.809 0.418 1.678", "O 2.532 -0.651 -2.071", "O -0.399 -2.222 1.565", "F 2.540 -2.282 0.055", "F -3.579 -0.374 -0.123", "O -1.729 -2.132 -0.791", "O 3.005 1.591 -0.512", "O -2.159 -0.255 2.137", "H 0.702 2.752 -2.386", "H -2.931 0.729 -0.728", "H -2.570 1.540 -2.079", "H 0.454 1.255 1.647", "H -1.120 0.994 1.739", "H 2.240 0.339 2.540", "H -0.550 -1.046 -1.011", "H 2.824 0.172 -1.601", "H -0.212 -2.976 2.140", "H 2.692 -1.357 -1.399", "H 0.925 -0.485 -1.509", "H -1.348 -2.361 0.097", "H -2.493 -1.535 -0.579", "H 2.229 2.099 -0.873", "H 2.656 1.192 0.325", "H -2.755 -0.300 1.348", "H -1.542 -1.028 2.018"], "saddle 5": ["O 0.732 2.829 -1.370", "Zn -0.438 1.480 -0.680", "O -2.358 1.419 -1.316", "O -0.524 1.616 1.347", "O 0.212 -0.422 -0.881", "Zn 1.132 -1.230 0.853", "O 1.736 0.407 1.718", "O 2.802 -0.600 -2.028", "O -0.413 -2.257 1.464", "F 2.579 -2.267 0.076", "F -3.516 -0.552 -0.327", "O -1.553 -2.061 -0.831", "O 2.990 1.668 -0.387", "O -2.246 -0.332 2.040", "H 0.741 2.821 -2.338", "H -2.863 2.227 -1.134", "H -2.887 0.641 -0.912", "H 0.367 1.231 1.645", "H -1.202 0.953 1.667", "H 2.127 0.275 2.593", "H -0.713 -1.258 -1.004", "H 2.954 0.229 -1.513", "H -0.210 -3.057 1.968", "H 2.849 -1.302 -1.337", "H 0.910 -0.493 -1.567", "H -1.239 -2.353 0.093", "H -2.396 -1.521 -0.668", "H 2.215 2.158 -0.774", "H 2.618 1.240 0.426", "H -2.802 -0.400 1.227", "H -1.604 -1.085 1.949"]}, "run_times": ["search by a learned potential (OrbMol-v2) plus a model of solvation (31 atoms): 861 s on 32 vCPUs (AMD EPYC).", "convergence of saddles, with the descents to their ends, by B3LYP-D4 in C-PCM water, in PySCF, 9 runs (31 atoms): 735 to 1,285 s each on 16 vCPUs (AMD EPYC, Intel Xeon).", "relaxation of the lowest candidates by B3LYP-D4 in C-PCM water, in PySCF, 7 runs (31 atoms): 275 to 796 s each on 16 vCPUs (AMD EPYC, Intel Xeon).", "search by a learned potential (OrbMol-v2) plus a model of solvation, 8 runs (11 to 31 atoms): 84 to 1,797 s each on 16 vCPUs (AMD EPYC, Intel Xeon).", "vibrations by B3LYP-D4 in C-PCM water, in PySCF, 12 runs (31 atoms): 963 to 2,123 s each on 32 vCPUs (AMD EPYC, Intel Xeon).", "def2-TZVPD single points in PySCF, in four functionals in SMD water, and in ωB97M-V also in C-PCM and a vacuum, 16 runs (31 atoms): 737 to 1,302 s each on 8 vCPUs (AMD EPYC, Intel Xeon).", "relaxation of the lowest candidates by B3LYP-D4 in C-PCM water, in PySCF (19 atoms): 254 s on 8 vCPUs (AMD EPYC).", "vibrations by B3LYP-D4 in C-PCM water, in PySCF (19 atoms): 961 s on 16 vCPUs (AMD EPYC).", "relaxation of the lowest candidates by B3LYP-D4 in C-PCM water, in PySCF, 7 runs (2 to 12 atoms): 12 to 272 s each on 4 vCPUs (AMD EPYC, Intel Xeon).", "vibrations by B3LYP-D4 in C-PCM water, in PySCF, 6 runs (2 to 12 atoms): 7 to 200 s each on 4 vCPUs (AMD EPYC, Intel Xeon).", "def2-TZVPD single points in PySCF, in four functionals in SMD water, and in ωB97M-V also in C-PCM and a vacuum, 6 runs (2 to 19 atoms): 11 to 429 s each on 4 vCPUs (AMD EPYC, Intel Xeon).", "search by a learned potential (OrbMol-v2) plus a model of solvation, 2 runs (2 to 10 atoms): 11 to 288 s each on 4 vCPUs (AMD EPYC)."]}